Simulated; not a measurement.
{"formula": "La2WO6", "space_group": "Pmn2_1", "property": "point defect", "of": {"defect": "Ni on W's site", "site_is_one_of": [["W", "2a", 0, 0.2492, 0.5205], ["W", "4b", 0.1682, 0.7299, 0.989]]}, "method": {"name": "DD-RSH-CAM supercell at one k-point, with the atoms held where r²SCAN left them after a search in PBEsol, and corrected for its size", "program": "VASP 6.6.1, with our DFT code for the band gap and the permittivities, and pydefect 0.10.1 for the correction", "known_error": "Only four levels of V to Ni in semiconductors were checked, which were 0.5 eV from measured ones on average and up to 1.2."}, "notes": ["Charges from +2 to −4 were calculated, in a supercell of 108 atoms whose images lie 10.5 Å apart. There, at one mean-value k-point, away from Γ, VASP relaxed 33 defect structures with PBEsol, and then, with r²SCAN, the best at each charge that the defect held. A relaxation stops, often at its first step in the second functional, once it is predicted to gain under 4 meV more in the first or 8 meV in the second, and that gain is counted. One that runs out of steps may have up to 50 meV left. The size correction (after Kumagai and Oba) uses a static permittivity of 18 to 25 by axis.", "Only the nearest neighbours are listed, so longer bonds may be left out.", "The remaining notes are on the crystal's structure and ground state.", "A real form can lie above another if it is made at high pressure or temperature. DFT can also misrank two forms, as r²SCAN puts rutile above anatase, and hcp Co above bcc.", "In a wide-gap oxide of Ti, V, Nb, Ta, Mo or W, the gap in r²SCAN is typically 0 to 15% below the measured edge of absorption, by our tests."], "caution": "Some of these results are doubtful; see the notes after them.", "structure": {"cell": {"a": 16.578, "b": 8.89, "c": 5.529}, "sites": [["La", "2a", 0, 0.0371, 0], ["La", "2a", 0, 0.7106, 0.4158], ["La", "4b", 0.1598, 0.0059, 0.5065], ["La", "4b", 0.1811, 0.3411, 0.0371], ["W", "2a", 0, 0.2492, 0.5205], ["W", "4b", 0.1682, 0.7299, 0.989], ["O", "2a", 0, 0.0077, 0.5414], ["O", "2a", 0, 0.4482, 0.5373], ["O", "4b", 0.0794, 0.2117, 0.2743], ["O", "4b", 0.0837, 0.2139, 0.7565], ["O", "4b", 0.0957, 0.874, 0.17], ["O", "4b", 0.0996, 0.7709, 0.7283], ["O", "4b", 0.1108, 0.5828, 0.1494], ["O", "4b", 0.2296, 0.572, 0.8593], ["O", "4b", 0.2416, 0.798, 0.231], ["O", "4b", 0.2449, 0.8608, 0.7701]], "relaxed_in": "r²SCAN", "starting_structure": "a measured one from the Crystallography Open Database"}, "values": {"host_band_gap_eV": 5.61, "stable_charges": null, "transition_levels": [{"charges": "+2/+1", "above_valence_band_eV": 0.51, "below_conduction_band_eV": 5.1}, {"charges": "+1/-1", "above_valence_band_eV": null, "below_conduction_band_eV": null}, {"charges": "-1/-4", "above_valence_band_eV": 3.07, "below_conduction_band_eV": 2.54}]}, "ground_state": {"method": "r²SCAN", "program": "our DFT code", "energy_above_hull_meV_per_atom": 7, "magnetic_order": "none"}, "notes_on_the_results": {"notes": ["VASP then ran DD-RSH-CAM on seven of the defect's structures and on the perfect cell, with the atoms held. Those are the states that were stable in r²SCAN or might become so, and the hybrid hasn't tested any other charge. The valence-band top is the perfect cell's highest level, moved by r²SCAN's step from its k-point to the true top, and the gap of 5.6 eV is DD-RSH-CAM's by our DFT code. These values leave out spin–orbit coupling, which narrows the ground state's gap by 0.04 eV. DD-RSH-CAM's share of exact exchange falls from 100% at short range to 23% at long range, which is the inverse of the crystal's electronic permittivity, and is half way between at 0.4 Å. Where a band edge is made of d levels whose shell isn't full, DD-RSH-CAM's gap can be far too wide: by 1 to 3 eV in the monoxides from MnO to NiO (Liu et al., 2020, J. Phys.: Condens. Matter 32, 015502). In our tests it is 0.7 eV too wide in TiO₂, whose shell is empty, and in LiCoO₂, whose cobalt has no moment, it is 6.5 eV where HSE06 gives 4.2.", "At a charge of 0 it was run only without spin, between two states that have spin. So a lower state there may have been missed, and the level that skips it isn't settled.", "As the Fermi level rises through the gap, the defect's charge seems to go from +2 to +1, then −1, then −4. (+2/+1) lies 0.51 eV above the valence-band top and 5.10 eV below the conduction-band bottom. (+1/−1) isn't settled, and came out 2.36 eV above the valence-band top and 3.25 eV below the conduction-band bottom. It takes more than one electron at once (negative U), and there the charge 0 lies 1.75 eV higher. (−1/−4) lies 3.07 eV above the valence-band top and 2.54 eV below the conduction-band bottom. It takes more than one electron at once (negative U), and there the charge −2 lies 1.67 eV higher and −3 lies 0.26 eV higher.", "Counting from the valence-band top, the study from r²SCAN's energies, in HSE06's gap of 4.3 eV, has (+2/+1) at 1.20 eV; (+1/0) at 1.43 eV; (0/−2) at 1.62 eV; (−2/−3) at 2.68 eV; (−3/−4) at 3.23 eV. That puts (+2/+1) 3.14 eV, (+1/0) 2.91 eV, (0/−2) 2.72 eV, (−2/−3) 1.66 eV and (−3/−4) 1.11 eV below HSE06's conduction-band bottom.", "At a charge of −4, with two unpaired electrons and 93% of the atoms' spin on one Ni, it has 4 O at 1.96 to 2.03 Å, where W had 6 O at 1.84 to 2.11 Å (of which 2 O are now 2.76 to 2.79 Å away), and lies 0.4 Å off the site. At a charge of −1, with one unpaired electron and 71% of the atoms' spin on one Ni, it has 5 O at 1.86 to 1.93 Å, where W had 6 O at 1.84 to 2.11 Å (of which 1 O is now 2.82 Å away), and lies 0.7 Å off the site, and one O atom has moved 1.3 Å off its site. At a charge of +1, with three unpaired electrons and 53% of the atoms' spin on one Ni and one O, it has 5 O at 1.81 to 1.95 Å, where W had 6 O at 1.84 to 2.11 Å (of which 1 O is now 2.82 Å away), and lies 0.7 Å off the site, and one O atom has moved 1.4 Å off its site. At a charge of +2, it has 4 O at 1.76 to 1.84 Å, where W had 6 O at 1.84 to 2.11 Å (of which 2 O are now 2.42 to 2.67 Å away), and lies 0.7 Å off the site, and one O atom has moved 1.6 Å off its site.", "At a charge of +1, DD-RSH-CAM leaves a force of 2.5 eV/Å, net of any in the perfect cell, on an atom, so that state might gain up to some tenths of an eV by relaxing.", "It didn't settle on every site, so a lower one may have been missed. Where Ni has a partly filled d or f shell, its levels are less sure, since its structures and spins are r²SCAN's, and a hybrid too can misplace such a shell.", "The remaining notes are on the crystal's structure and ground state.", "The crystal lies 7 meV per atom above another structure of this formula, one from the Materials Project in space group P2_12_12_1."]}, "run_times": {"this_property": ["Our DFT code, r²SCAN DFPT permittivity and Born charges with their ground state (54 atoms, 12 k-points, further k-points of its own for the field's response): 2.1 min on 16 vCPUs (AMD EPYC).", "Our DFT code, RPA@r²SCAN dielectric matrix at one q-point with its ground state (54 atoms, 2 k-points, 3,399 empty bands, 100 eV screening cutoff): 7.2 min on 16 vCPUs (AMD EPYC).", "Our DFT code, DD-RSH-CAM single point (54 atoms, 8 k-points): 3.9 min on 32 vCPUs (AMD EPYC).", "Our DFT code, DD-RSH-CAM's screened stand-in single point with band energies (54 atoms, 8 k-points, bands at 2 k-points): 6.3 min on 32 vCPUs (AMD EPYC).", "Our DFT code, r²SCAN single point (54 atoms, 12 k-points): 43 s on 4 vCPUs (AMD EPYC).", "Our DFT code, HSE06 single point with band energies (54 atoms, 8 k-points, bands at 2 k-points): 6.3 min on 32 vCPUs (AMD EPYC).", "Our DFT code, r²SCAN single point with band energies (54 atoms, 30 k-points, bands at 4 k-points): 30 s on 16 vCPUs (AMD EPYC).", "Our DFT code, r²SCAN DFPT Γ-point phonons, permittivity and Born charges with their ground state (54 atoms, 12 k-points, further k-points of its own for the field's response): 8.0 min on 16 vCPUs (AMD EPYC).", "pydefect, finite-size charge corrections, 44 runs: 2 to 4 s each on 4 vCPUs, summing to 1.9 min.", "Its runs, timed or not, include those on the perfect crystal, and the semilocal search for the defect's structures."]}}